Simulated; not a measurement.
{"formula": "C6H7O3F", "space_group": "P1", "property": "refractive index and optical absorption", "method": {"name": "r²SCAN+rVV10 by independent particles, moved to HSE06's gap, without excitons, local fields, phonons or spin–orbit coupling", "program": "dft", "known_error": "In our tests on three crystals of molecules or rare-gas atoms the refractive index was 6 to 9% too high, partly because their relaxed cells are denser than the measured ones."}, "notes": ["The onsets rest on HSE06's gap, which is too narrow in such crystals, and leave out excitons, which lower a real edge and so take back much of that error, or reverse it. In our two tests, that gap lay 0.3 and 0.4 eV above the measured edge of absorption.", "Coordinates of k are in the reciprocal axes of the conventional cell.", "The remaining notes are on the crystal's structure and ground state.", "In a crystal of molecules, the gap in r²SCAN+rVV10 was typically 35 to 45% narrower than by G₀W₀ in our tests."], "structure": {"cell": {"a": 5.076, "b": 5.162, "c": 5.999, "alpha": 68.4, "beta": 67.31, "gamma": 80.18}, "sites": [["C", "1a", 0, 0, 0], ["C", "1a", 0.0142, 0.7435, 0.4496], ["C", "1a", 0.2615, 0.1409, 0.7739], ["C", "1a", 0.3267, 0.753, 0.2686], ["C", "1a", 0.3555, 0.7049, 0.0188], ["C", "1a", 0.9917, 0.0282, 0.2497], ["H", "1a", 0.2393, 0.1719, 0.5919], ["H", "1a", 0.3109, 0.3346, 0.7804], ["H", "1a", 0.4682, 0.5106, -0.0005], ["H", "1a", 0.4998, 0.6604, 0.3406], ["H", "1a", 0.7993, 0.056, 0.9653], ["H", "1a", 0.8514, 0.1949, 0.3066], ["H", "1a", 0.9987, 0.7697, 0.626], ["O", "1a", 0.0769, 0.7118, 0.0155], ["O", "1a", 0.2899, 0.0542, 0.2198], ["O", "1a", 0.4895, 0.9345, 0.8027], ["F", "1a", 0.8423, 0.5253, 0.5167]], "relaxed_in": "r²SCAN+rVV10", "starting_structure": "a measured one from the Crystallography Open Database"}, "values": {"refractive_index_at_long_wavelengths": 1.6, "electronic_permittivity": 2.57, "refractive_index_at_589_nm": 1.61, "refractive_index_at_589_nm_by_polarisation": {"at 9° from c": 1.58, "at 23° from a": 1.62, "at 34° from b": 1.64}, "birefringence_at_long_wavelengths": 0.059, "birefringence_at_589_nm": 0.061, "abbe_number": 83, "onset_of_direct_absorption_at_1_per_μm_eV": 7.24, "onset_above_band_gap_eV": 0.47, "onset_of_direct_absorption_at_10_per_μm_eV": 8.65, "direct_absorption_at_589_nm_per_μm": 0, "efficiency_of_an_ideal_solar_cell_0.5_μm_thick_by_direct_absorption_percent": 0.0}, "ground_state": {"method": "r²SCAN+rVV10", "program": "dft", "energy_above_hull_meV_per_atom": 404, "magnetic_order": "none"}, "notes_on_the_results": {"notes": ["Every transition is moved up by 1.36 eV, which makes the least direct gap 6.84 eV, as in HSE06. The band gap in HSE06 is 6.77 eV, and without phonons nothing is absorbed between the two.", "The transition across r²SCAN+rVV10's least direct gap, at the zone-boundary point k = (0.5, 0.5, 0), is weak: its Kane energy 2|p|²/m is 0.01 eV, as a mean over polarisations. No transition at that point up to 3.0 eV higher has a mean Kane energy of 1 eV.", "Direct absorption that is under 1 per μm, but can still matter in a thick piece, begins at the least direct gap of 6.84 eV.", "Some polarisation reaches 1 per μm at 7.12 eV, and at 7.39 eV all of them do, a spread of 0.27 eV. The first polarisation lies at 33° from b and the last at 35° from c, 55° apart.", "Up to 14 eV, the mean ε₂, smoothed by 0.1 eV, has a peak of 4.3 at 13.6 eV.", "The remaining notes are on the crystal's structure and ground state.", "Its volume ends 6% smaller than in the measured structure from which it began. The calculation leaves out thermal and zero-point expansion.", "Another structure of this formula, a measured one (COD 7152128) in space group P2_12_12_1, made of separate C₆H₇O₃F molecules whose atoms are bonded differently, lies 29 meV per atom below the crystal."]}, "run_times": {"this_property": ["HSE06 single point with band energies (17 atoms, 45 k-points, bands at 7 k-points): 39 s on 16 vCPUs (Intel Xeon).", "r²SCAN+rVV10 single point with independent-particle optics (17 atoms, 150 k-points, 65 bands, k·p interpolation between the k-points): 11 s on 16 vCPUs (AMD EPYC).", "r²SCAN+rVV10 single point with independent-particle optics (17 atoms, 150 k-points, 1 k-point for the optics, 27 empty bands): 17 s on 16 vCPUs (Intel Xeon).", "Together these used 18 vCPU-minutes."]}}